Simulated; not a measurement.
{"formula": "La3AgSiS7", "space_group": "P6_3", "property": "Seebeck coefficient against doping and temperature", "of": {"carriers": "electrons"}, "method": {"name": "Boltzmann equation at a constant relaxation time, on HSE06's bands with spin–orbit coupling, as our own script fitted them to its levels and r²SCAN's", "program": "The DFT code and BoltzTraP2 26.3.1", "known_error": "In our only tests with gaps over 1 eV in r²SCAN, on three oxides and TiCoSb, whose gaps reach 2.2 eV, it fell short of all 14 measured coefficients, typically by a third. Our checks add no k-points between the lines that a note describes, so a value can occasionally be off by several times what they show, above all where many bands cross near an edge, as in a supercell."}, "notes": ["Each mass is that of one parabolic band with as many electrons and the same conductivity or Seebeck coefficient.", "The values without an axis are for grains of all orientations side by side.", "While one sign of carrier conducts, the coefficient depends on how the relaxation time changes with energy, and not on its length. The second set of values has scattering in proportion to the density of states, which in doped crystals missed measurements by more, nearly always falling short, and sometimes had the wrong sign.", "The highest power factor is sought among the dopings of 10¹⁷ to 10²¹ per cm³ that give the coefficient the carriers' own sign, and leave the Fermi level within 0.5 eV of the gap.", "Doping only moves the Fermi level in the static crystal's bands, which is crude at 10²¹ per cm³. Phonon drag and polarons are left out, and whether the crystal can be so doped or so heated isn't calculated.", "The remaining notes are on the crystal's structure and ground state.", "r²SCAN puts Cu's and Ag's filled d levels too high, so such a compound's gap is typically 0.6 to 1.1 eV too narrow, and can close."], "values": {"net_doping_per_cm3": [1e+18, 1e+19, 1e+20, 1e+21], "seebeck_coefficient_microvolt_per_K": {"300 K": [-552, -354, -164, -16], "600 K": [-616, -417, -220, -32], "900 K": [-646, -447, -248, -50]}, "seebeck_coefficient_with_scattering_by_density_of_states_microvolt_per_K": {"300 K": [-521, -325, -151, -23], "600 K": [-610, -413, -220, -44], "900 K": [-650, -452, -255, -58]}, "seebeck_coefficient_by_axis_microvolt_per_K": {"a": {"300 K": [-541, -343, -153, -2], "600 K": [-600, -402, -204, -6], "900 K": [-626, -428, -228, -17]}, "c": {"300 K": [-560, -362, -171, -21], "600 K": [-625, -426, -229, -42], "900 K": [-656, -458, -259, -61]}}, "conductivity_over_relaxation_time_1e18_per_ohm_m_s": {"300 K": [0.028, 0.28, 2.7, 21], "600 K": [0.026, 0.26, 2.5, 20], "900 K": [0.024, 0.24, 2.4, 19]}, "conductivity_over_relaxation_time_by_axis_1e18_per_ohm_m_s": {"a": {"300 K": [0.018, 0.17, 1.6, 8.4], "600 K": [0.015, 0.14, 1.4, 7.8], "900 K": [0.013, 0.13, 1.2, 7.1]}, "c": {"300 K": [0.049, 0.49, 4.9, 46], "600 K": [0.048, 0.48, 4.8, 45], "900 K": [0.048, 0.48, 4.7, 44]}}, "fermi_level_above_the_conduction_band_bottom_eV": {"300 K": [-0.1, -0.04, 0.03, 0.28], "600 K": [-0.26, -0.14, -0.01, 0.29], "900 K": [-0.43, -0.25, -0.05, 0.29]}, "conductivity_mass_in_electron_masses": {"300 K": [1.0, 1.0, 1.0, 1.3], "600 K": [1.1, 1.1, 1.1, 1.4], "900 K": [1.2, 1.2, 1.2, 1.5]}, "seebeck_mass_in_electron_masses": {"300 K": [1.6, 1.6, 1.5, 0.53], "600 K": [1.3, 1.3, 1.2, 0.54], "900 K": [1.1, 1.1, 1.0, 0.56]}, "highest_power_factor_over_relaxation_time_1e10_W_per_m_K2_s": {"300 K": 7.3, "600 K": 13, "900 K": 17}, "doping_at_that_power_factor_per_cm3": {"300 K": 1e+20, "600 K": 2e+20, "900 K": 2e+20}, "seebeck_coefficient_at_that_power_factor_microvolt_per_K": {"300 K": -164, "600 K": -177, "900 K": -182}, "gap_of_these_bands_eV": 2.77}, "structure": {"cell": {"a": 10.497, "c": 5.817}, "sites": [["Ag", "2a", 0, 0, 0], ["La", "6c", 0.121, 0.3596, 0.0363], ["Si", "2b", "1/3", "2/3", 0.6251], ["S", "2b", "1/3", "2/3", 0.2638], ["S", "6c", 0.0868, 0.2637, 0.5243], ["S", "6c", 0.1194, 0.5935, 0.7659]], "relaxed_in": "r²SCAN", "starting_structure": "a measured one from the Crystallography Open Database"}, "ground_state": {"method": "r²SCAN", "program": "dft", "energy_above_hull_meV_per_atom": 0, "magnetic_order": "none"}, "notes_on_the_results": {"notes": ["The bands are r²SCAN's, corrected by a fit to HSE06's own levels at 34 k-points. Near the edges the fit misses a point that is left out of it by about 4 meV, on average.", "The bands have a gap of 2.77 eV, against a gap of 2.25 eV in r²SCAN with spin–orbit coupling. HSE06 places f bands only roughly, so these results would be unreliable if the narrow f bands of La lay near a band edge, which this calculation doesn't tell.", "Within 0.3 eV of their bottom, the conduction bands have minima at K (2 valleys). Valleys with a barrier of under 15 meV between them count as one. Where two bands cross, the interpolation can make the crossing look like a valley.", "The sums count the calculated bands' states within 1.2 eV of the band edges, with BoltzTraP2's limit on the Fermi function's argument (fd._FD_XMAX) set to 60. For the second set, our script finds the mean squared velocity at each energy in bins of 0.005 meV, on up to eight randomly shifted k-meshes.", "BoltzTraP2 interpolated the bands from 292 k-points that symmetry leaves distinct, and misses further points near the edges by about 3 meV. The crystal's lattice planes lie up to 9.1 Å apart, so each k-point near a band edge was put on a line of 16 across the zone, at right angles to those planes. As a check, the sums were repeated with lines of half as many, with other random shifts. That changes the given tables of Seebeck coefficients and conductivities by 1% or less, with a coefficient's size taken as at least 86 μV/K and at most 500."]}, "run_times": {"this_property": ["r²SCAN+SOC single point with band energies, 4 runs (24 atoms, 36 k-points): from 31 s (bands at 4 k-points) to 96 s (bands at 39 k-points) on 16 vCPUs (AMD EPYC), summing to 4.5 min.", "Gaussian-process model of a hybrid's correction to the bands, 3 runs: 1 to 2 s each on 4 vCPUs (AMD EPYC), summing to 4 s.", "HSE06+SOC single point with band energies, 5 runs (24 atoms, 12 k-points, bands at 6 k-points, light settings): 6.0 to 8.2 min each on 32 vCPUs (AMD EPYC), summing to 34 min.", "r²SCAN+SOC single point with band energies, 4 runs (24 atoms, 36 k-points): from 3.7 min (bands at 59 k-points) to 6.4 min (bands at 60 k-points) on 16 vCPUs (Intel Xeon), summing to 21 min.", "BoltzTraP2, band interpolation and Boltzmann transport, 2 runs (24 atoms, 32 bands): 22 s (292 irreducible k-points) and 31 s (92 irreducible k-points) on 4 vCPUs (AMD EPYC).", "BoltzTraP2, band interpolation and search for valleys (24 atoms, 32 bands, 59 irreducible k-points): 2 s on 4 vCPUs (AMD EPYC).", "Together these used 25 vCPU-hours."]}}